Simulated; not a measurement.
{"formula": "Sc4Ge2N", "space_group": "I4/mmm", "property": "orbital make-up of the electronic states", "method": {"name": "r²SCAN, with Löwdin's projections of the states", "program": "our DFT code", "known_error": "In our tests on 61 crystals, our DFT code and VASP agreed within 0.05 eV on a centre and 1 point on a share nine times in ten, but another choice of orbitals often changes a share by 10 to 60% of itself, and typically moves a centre by 0.1 eV, or by 0.3 for an early metal's d and 0.7 for a metal's p."}, "notes": ["Our DFT code projects the states on free atoms' orbitals, made orthogonal by Löwdin's method, and our own script averages over energy, so counts and shares are approximate.", "A shell's centre is the mean energy of the middle 80% of its filled states, over all its element's atoms, and its marks are the means around their 10% and 90% points. Its count includes its share of the bonds, so a formally empty shell has one too.", "What a shell has below the lowest energy that is counted, as in the 2s bands of N, O and F, is left out, so its count can be short.", "Energies are from the Fermi level, and states are counted down to −12 eV, or −17 for Ge 4s. A shell may have gaps between its marks, so its centre is a mean and needn't be a level. Weight in a distant band can pull a mark far out, and the centre too.", "Densities of states are of both spins, and are converged to about 5%, except beside narrow peaks and in dips. Those at the Fermi level are averaged over about 0.1 eV, so beside a steep edge they take in its tail.", "The rest of the states lies in shells that aren't named, such as most elements' outer s, or in no orbital, as between the atoms. Most metals' empty p shells aren't projected on, so their neighbours' counts and shares take in part of that weight.", "The d shell of Sc is wide enough to take in part of the neighbours' states, so its weight in the filled states and at the Fermi level can be too high."], "caution": "The crystal's structure or ground state is in some doubt; see the notes after the results.", "structure": {"cell": {"a": 4.236, "c": 14.256}, "sites": [["Sc", "4c", 0, 0.5, 0], ["Sc", "4e", 0, 0, 0.1645], ["Ge", "4e", 0, 0, 0.3595], ["N", "2a", 0, 0, 0]], "relaxed_in": "r²SCAN", "starting_structure": "a calculated one from the Alexandria database"}, "values": {"filled_shells": {"Sc 3d": {"electrons_per_atom": 1.7, "centre_eV": -2.68, "lower_mark_eV": -6.4, "upper_mark_eV": -0.4}, "Ge 4s": {"electrons_per_atom": 1.5, "centre_eV": -8.81, "lower_mark_eV": -9.4, "upper_mark_eV": -7.3}, "Ge 4p": {"electrons_per_atom": 3.5, "centre_eV": -2.49, "lower_mark_eV": -4.0, "upper_mark_eV": -1.5}, "N 2p": {"electrons_per_atom": 4.2, "centre_eV": -4.72, "lower_mark_eV": -5.6, "upper_mark_eV": -3.3}}, "states_at_the_fermi_level_per_eV_per_atom": 0.7, "mean_states_per_eV_per_atom_in_ranges_from_the_fermi_level": {"−1.5 to 0 eV": 0.21, "−0.3 to 0 eV": 0.45, "0 to 0.3 eV": 0.82, "0 to 1.5 eV": 0.88}, "shares_at_the_fermi_level_percent": {"Sc 3d": 89, "Ge 4p": 5, "N 2p": 1, "the rest": 5}, "states_at_the_fermi_level_per_eV_per_atom_of_its_element": {"Sc 3d": 1.08, "Ge 4s": 0.008, "Ge 4p": 0.12, "N 2p": 0.053}}, "ground_state": {"method": "r²SCAN", "program": "our DFT code", "energy_above_hull_meV_per_atom": 61, "magnetic_order": "ferromagnetic", "kind_of_order_is_decided_in_this_method": false}, "notes_on_the_results": {"notes": ["Within 1.5 eV of the Fermi level the density of states, per eV and atom and averaged over about 0.1 eV, is highest (1.49) at +1.45 eV. Within 1.5 eV of the Fermi level it is lowest (0.033) at −0.50 eV.", "The remaining notes are on the crystal's structure and ground state.", "The magnetic order is undecided, since the lowest states are too close to rank with confidence. DFT often gives a metal weak moments that the real one lacks, so this one's may not be real."]}, "run_times": {"this_property": ["Our DFT code, r²SCAN single point with density of states (7 atoms, 9×9×9 k-mesh, 16×16×16 k-mesh for the density of states, spin-polarised): 33 s on 16 vCPUs (AMD EPYC)."]}}